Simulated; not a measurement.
{"formula": "La3Rh4Sn13", "space_group": "Pm-3n", "property": "Bader charges", "method": {"name": "r²SCAN, with Bader's analysis of the density", "program": "our DFT code", "known_error": "In our tests on over 100 crystals, our DFT code's and VASP's mean charges of an element differed by 0.01 e in the median, and by about 0.3 e at most, in perchlorates, where our DFT code's match a calculation with all the electrons."}, "notes": ["Sites are numbered by element in the order of the structure's list, and are given only where an element's atoms differ by 0.05 e or more.", "A Bader charge is not an oxidation state: in a salt it's usually smaller, and in an alloy it also counts how the atoms share the space.", "Our own script averages the atoms' charges, and gives any maximum of the density on a bond between two like atoms of a non-metal or metalloid to those atoms.", "Electrons between the atoms, as in an electride, count as an atom's unless the density has a maximum there.", "The values leave out spin–orbit coupling."], "values": {"mean_charges_e": {"La": 1.46, "Rh": -1.01, "Sn": -0.03}, "charges_of_unlike_sites_e": {"Sn1": -0.19, "Sn2": -0.01}, "mean_basin_volumes_Å3": {"La": 22.4, "Rh": 20.9, "Sn": 24.7}}, "structure": {"cell": {"a": 9.808}, "sites": [["La", "6c", 0.25, 0, 0.5], ["Rh", "8e", 0.25, 0.25, 0.25], ["Sn", "2a", 0, 0, 0], ["Sn", "24k", 0, 0.1536, 0.3052]], "relaxed_in": "r²SCAN", "starting_structure": "a measured one from the Crystallography Open Database"}, "ground_state": {"method": "r²SCAN", "program": "our DFT code", "energy_above_hull_meV_per_atom": 0, "magnetic_order": "none"}, "run_times": {"this_property": ["Our DFT code, r²SCAN single point with Bader charges (40 atoms, 5×5×5 k-mesh): 46 s on 16 vCPUs (AMD EPYC)."]}}